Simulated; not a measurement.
{"formula": "Rb2LiPdF6", "space_group": "I4/mmm", "property": "effective masses", "method": {"name": "r²SCAN without spin–orbit coupling or phonons, as the bare bands' conductivity masses, averaged over each edge's carriers at 300 K", "program": "The DFT code and BoltzTraP2 26.3.1"}, "notes": ["A carrier's mass is the harmonic mean over directions.", "The distance to the next band is the least at one k-point, among the states within 0.1 eV of the edge.", "The masses are averaged over magnetic domains.", "The moments are held in their order, which a real crystal may have lost at 300 K. Another order, even of nearly the same energy, can halve or double a heavy mass.", "The remaining notes are on the crystal's structure and ground state.", "r²SCAN can choose the wrong magnetic order, or give one to a crystal that really has none."], "caution": "Some of these results are doubtful; see the notes after them.", "values": {"electron_mass_mₑ": 36, "electron_masses_by_direction_mₑ": {"in the ab plane": 35, "along c": 36}, "electron_density_of_states_mass_mₑ": 12, "effective_density_of_conduction_states_at_300_K_per_cm3": 1.1e+21, "distance_to_the_next_conduction_band_of_its_spin_eV": 0.3, "hole_mass_mₑ": 6.0, "hole_masses_by_direction_mₑ": {"in the ab plane": 11, "along c": 3.2}, "hole_density_of_states_mass_mₑ": 6.7, "effective_density_of_valence_states_at_300_K_per_cm3": 4.4e+20, "distance_to_the_next_valence_band_of_its_spin_eV": 0.98}, "structure": {"cell": {"a": 5.852, "c": 8.336}, "sites": [["Rb", "4d", 0, 0.5, 0.25], ["Li", "2a", 0, 0, 0], ["Pd", "2b", 0, 0, 0.5], ["F", "4e", 0, 0, 0.236], ["F", "8h", 0.262, 0.262, 0]], "relaxed_in": "r²SCAN", "starting_structure": "a calculated one from the Alexandria database"}, "ground_state": {"method": "r²SCAN", "program": "dft", "energy_above_hull_meV_per_atom": 13, "magnetic_order": "antiferromagnetic"}, "notes_on_the_results": {"notes": ["The gap of these bands, 1.11 eV, is well under HSE06's, 2.82, so their edges may be other states than the real ones, or have other shapes.", "The magnetic cell is twice as large as the crystal's primitive cell. That folds the bands, so the next band can be the same one, brought from another wavevector.", "The remaining notes are on the crystal's structure and ground state.", "Without a U, the gap in r²SCAN of a compound with moments on an open d shell can be several times too narrow."], "on_the_method": {"known_error": "We have no test on magnets or on bands as narrow as its electrons' and holes', whose masses depend strongly on the functional, and whose real carriers often hop as small polarons."}}, "run_times": {"this_property": ["r²SCAN single point with band energies, 4 runs (20 atoms, 192 k-points, spin-polarised): from 22 s (bands at 42 k-points) to 94 s (bands at 320 k-points) on 16 vCPUs (Intel Xeon), summing to 4.0 min.", "BoltzTraP2, band interpolation and Boltzmann transport (20 atoms, 6 bands, 138 irreducible k-points): 2 s on 4 vCPUs (AMD EPYC).", "Together these used 63 vCPU-minutes."]}}